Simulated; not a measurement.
{"formula": "Sc6NiZn5", "space_group": "Cmmm", "property": "orbital make-up of the electronic states", "method": {"name": "r²SCAN, with Löwdin's projections of the states", "program": "our DFT code", "known_error": "In our tests on 61 crystals, our DFT code and VASP agreed within 0.05 eV on a centre and 1 point on a share nine times in ten, but another choice of orbitals often changes a share by 10 to 60% of itself, and typically moves a centre by 0.1 eV, or by 0.3 for an early metal's d and 0.7 for a metal's p."}, "notes": ["Our DFT code projects the states on free atoms' orbitals, made orthogonal by Löwdin's method, and our own script averages over energy, so counts and shares are approximate.", "A shell's centre is the mean energy of the middle 80% of its filled states, over all its element's atoms, and its marks are the means around their 10% and 90% points. Its count includes its share of the bonds, so a formally empty shell has one too.", "In our tests against measurement (in arXiv:1505.05245 and arXiv:2007.11150), r²SCAN put the d states of Zn and Cd 1.6 to 3.2 eV too high.", "Energies are from the Fermi level, and states are counted down to −12 eV, or −17 for Sc 3d and Zn 3d. A shell may have gaps between its marks, so its centre is a mean and needn't be a level. Weight in a distant band can pull a mark far out, and the centre too.", "Densities of states are of both spins, and are converged to about 5%, except beside narrow peaks and in dips. Those at the Fermi level are averaged over about 0.1 eV, so beside a steep edge they take in its tail.", "The rest of the states lies in shells that aren't named, such as most elements' outer s, or in no orbital, as between the atoms. Most metals' empty p shells aren't projected on, so their neighbours' counts and shares take in part of that weight.", "The d shell of Sc is wide enough to take in part of the neighbours' states, so its weight in the filled states and at the Fermi level can be too high."], "structure": {"cell": {"a": 4.666, "b": 13.962, "c": 6.614}, "sites": [["Sc", "4k", 0, 0, 0.2401], ["Sc", "8n", 0, 0.3381, 0.2444], ["Ni", "2b", 0.5, 0, 0], ["Zn", "2c", 0.5, 0, 0.5], ["Zn", "4i", 0, 0.171, 0], ["Zn", "4j", 0, 0.169, 0.5]], "relaxed_in": "r²SCAN", "starting_structure": "a calculated one from the Alexandria database"}, "values": {"filled_shells": {"Sc 3d": {"electrons_per_atom": 2.1, "centre_eV": -1.68, "lower_mark_eV": -4.5, "upper_mark_eV": -0.3}, "Ni 3d": {"electrons_per_atom": 8.8, "centre_eV": -2.06, "lower_mark_eV": -2.4, "upper_mark_eV": -1.4}, "Zn 3d": {"electrons_per_atom": 9.9, "centre_eV": -7.29, "lower_mark_eV": -7.4, "upper_mark_eV": -7.1}}, "states_at_the_fermi_level_per_eV_per_atom": 0.64, "mean_states_per_eV_per_atom_in_ranges_from_the_fermi_level": {"−1.5 to 0 eV": 0.66, "−0.3 to 0 eV": 0.62, "0 to 0.3 eV": 0.67, "0 to 1.5 eV": 0.83}, "shares_at_the_fermi_level_percent": {"Sc 3d": 69, "Ni 3d": 5, "Zn 3d": 1, "the rest": 25}, "states_at_the_fermi_level_per_eV_per_atom_of_its_element": {"Sc 3d": 0.88, "Ni 3d": 0.36, "Zn 3d": 0.016}}, "ground_state": {"method": "r²SCAN", "program": "our DFT code", "energy_above_hull_meV_per_atom": 6, "magnetic_order": "none"}, "notes_on_the_results": {"notes": ["Within 1.5 eV of the Fermi level the density of states, per eV and atom and averaged over about 0.1 eV, is highest (1.17) at +1.30 eV. Within 1.5 eV of the Fermi level it is lowest (0.26) at +0.85 eV."]}, "run_times": {"this_property": ["Our DFT code, r²SCAN single point with density of states (12 atoms, 384 k-points, 2,250-point k-mesh for the density of states): 36 s on 16 vCPUs (AMD EPYC)."]}}